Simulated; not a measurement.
{"formula": "CrFeB", "space_group": "Fmmm", "property": "plasma frequency and Fermi velocity", "method": {"name": "r²SCAN", "program": "The DFT code and BoltzTraP2 26.3.1", "known_error": "In our tests on 28 metals, its plasma frequencies missed the measured ones by 13% in the median and were mostly too high, most of all in the magnets Fe and FeSn, at 1.7 and 2.6 times the measured."}, "notes": ["BoltzTraP2 interpolated the bands from 444 irreducible k-points. The sums over the Fermi surface are at 300 K, without spin–orbit coupling. The plasma frequency is Drude's, unscreened. All electrons are taken to have one mean free path λ, which isn't calculated. Correlations that make electrons heavier are left out.", "These are the figures of the magnetic order that is given, and can change much with that order.", "The remaining notes are on the crystal's structure and ground state.", "r²SCAN puts the magnetic metals Cr, Fe and Co too low in energy beside many of their compounds, so one that has been made can seem unstable, most of all where that element is among its competing phases.", "r²SCAN can give a metal moments that are too large, or that the real one lacks, and can choose the wrong order."], "caution": "The crystal's structure or ground state is in some doubt; see the notes after the results.", "values": {"plasma_frequency_eV": 1.88, "rms_fermi_velocity_1e5_m_per_s": 1.66, "resistivity_times_mean_free_path_1e-16_ohm_m2": 25.5, "lowest_plasma_frequency_eV": 1.34, "highest_plasma_frequency_eV": 2.22, "resistivity_times_mean_free_path_along_best_axis_1e-16_ohm_m2": 18.8, "resistivity_times_mean_free_path_along_worst_axis_1e-16_ohm_m2": 50.6}, "structure": {"cell": {"a": 4.192, "b": 7.218, "c": 7.336}, "sites": [["Cr", "8h", 0, 0.1676, 0], ["Fe", "8i", 0, 0, 0.3305], ["B", "8f", 0.25, 0.25, 0.25]], "relaxed_in": "r²SCAN", "starting_structure": "a calculated one from the Open Quantum Materials Database"}, "ground_state": {"method": "r²SCAN", "program": "dft", "energy_above_hull_meV_per_atom": 118, "magnetic_order": "antiferromagnetic", "kind_of_order_is_decided_in_this_method": false}, "notes_on_the_results": {"notes": ["The plasma frequency is 2.22 eV along a, 1.98 along c and 1.34 along b, with a root mean square of 1.88. On their own k-mesh, these sums have 0.45 states per eV and atom at the Fermi level.", "The resistivity times λ is 18.8 × 10⁻¹⁶ Ω m² along a, 22.4 along c and 50.6 along b, with a harmonic mean of 25.5.", "The remaining notes are on the crystal's structure and ground state.", "The magnetic order is undecided, since the lowest states are too close to rank with confidence."]}, "run_times": {"this_property": ["r²SCAN single point with band energies, 6 runs (24 atoms, 432 k-points, spin-polarised): from 38 s (bands at 86 k-points) to 95 s (bands at 320 k-points) on 16 vCPUs (AMD EPYC), summing to 6.3 min.", "BoltzTraP2, band interpolation and Boltzmann transport, 3 runs (24 atoms): from 7 s (28 bands, 86 irreducible k-points) to 8 s (30 bands, 187 irreducible k-points) on 4 vCPUs (Intel Xeon), summing to 22 s.", "Together these used 1.7 vCPU-hours."]}}